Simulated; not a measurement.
{"material": "Al0.75Sc0.25N with Zn on 4.17% of the cation sites and Zr on 4.17% of the cation sites, stress-free", "wanted": "its permittivity, stiffness and piezoelectric constants", "series": ["Wurtzites with 2 Zn on cation sites and 2 Zr on cation sites, in a cell of 48 formula units, stress-free: the host changes", "Al0.75Sc0.25N with 2 X on cation sites and 2 Zr on cation sites, in a cell of 48 formula units, stress-free: the element X changes", "Al0.75Sc0.25N with 2 Zn on cation sites and 2 X on cation sites, in a cell of 48 formula units, stress-free: the element X changes", "Al0.75Sc0.25N with n Zn on cation sites and n Zr on cation sites, in a cell of 48 formula units, stress-free: the number n changes"], "method": "Plane-wave PAW DFT in our DFT code, at 0 K, in a neutral periodic cell of 48 formula units, Al32Sc12Zr2Zn2N48, with a smooth cutoff centred at 570 eV (510 in HSE06). Structures were searched with the learned potential PET-MAD, and relaxed on the forces of r²SCAN+rVV10. The cations are in one fixed quasi-random arrangement. The cell's a and c are relaxed, and it keeps its hexagonal shape. Values in r²SCAN, PBEsol, LDA and HSE06 are each relaxed again in that functional, on its own lattice. Gaps are between the last filled and the first empty level on four k-points that include Γ, after a search for lower electronic states. Optical permittivities and Born charges are by perturbation theory, on k-points that our DFT code refines. The ions' harmonic response, the stiffness and the Berry phases are by finite differences on the k-point (¼, ¼, ¼), and in HSE06 on those four points.", "definitions": "Permittivities are relative and at fixed strain, stiffnesses are at fixed field, and piezoelectric constants are the proper ones. All are those of one domain, with no part from moving walls, hopping defects or a change of phase. Axis 3 is c, from a cation to the anion that it bonds along c, and the tensors are averaged about it. d33f = e33/C33 and e31f = e31 − e33·C13/C33 are a clamped film's, kt² = e33²/(e33² + ε₀·ε33·C33), and the sound speed is the longitudinal one at open circuit. The effective polar frequency is that at which one vibration with all the Born charges' strength would give the ions' part of the permittivity. The shifts are means along axis 3, for a field or a strain along it, and linearity is tested only there. Coordinations are Hoppe's effective ones.", "known_errors": ["Mean errors of r²SCAN+rVV10 against measurements at room temperature, with marks that were set beforehand: undoped wurtzites' stiffness, 5% on 15 values (mark 10%); undoped wurtzites' piezoelectric constants, 17% on 6 values (mark 20%); undoped wurtzites' static permittivity, 8% on 5 values (mark 15%); AlScN's stiffness, 5% on 14 values (mark 10%) and 8% on 6 changes with doping (mark 50%); AlScN's piezoelectric constants e, 10% on 11 values (mark 20%) and 22% on 2 changes with doping (mark 50%); AlScN's piezoelectric constants d, 13% on 7 values (mark 30%); d33 in wurtzite alloys other than AlScN, 57% on 4 values (mark 30%), which misses; their gain in d33, 37% on 6 changes with doping (mark 50%); AlN alloys' coupling, 36% on 7 values (mark 30%) and 65% on 2 changes with doping (mark 50%), which misses; AlN alloys' sound speed, 6% on 5 values (mark 7%) and 20% on 3 changes with doping (mark 50%); AlN alloys' static permittivity, 19% on 8 values (mark 20%); wurtzites' optical permittivity, 12% on 11 values (mark 10%) and 37% on 5 changes with doping (mark 50%), which misses.", "For AlN and its alloys alone, the sizes were off by these amounts: static permittivity −35 to +15% (9 values); constants e −13 to +24% (14 values); constants d −22 to +28% (9 values); coupling −4 to +94% (7 values); stiffness −16 to +14% (19 values); optical permittivity −6 to −3% (3 values).", "Most alloys' measured values are films' or resonators', and laboratories differ by up to about half, so that error may not all be the method's. Strained films, GaN's piezoelectric constants and hosts other than AlN, GaN and ZnO weren't checked against measurements.", "Against denser k-meshes, in three alloys, the semilocal permittivities, stiffnesses and e33 moved by 0.2% at most, and the shears' e by under 2%.", "In 8 polar cells VASP, along our DFT code's patterns of shifts, differed on average by 12.6% in the ions' part of ε33, 1.2% in e33 and 0.3% in C33.", "In 12 nitride alloys, the standard deviation between two or three quasi-random arrangements was 0 to 8% in e33, 1 to 12% in d33f and 0 to 5% in ε33."], "phases": {"wurtzite": {"static_permittivity_33": {"r²SCAN+rVV10": 12.95, "r²SCAN": 12.96, "PBEsol": 13.93, "LDA": 13.73, "HSE06": 12.82}, "static_permittivity_11": {"r²SCAN+rVV10": 9.57, "r²SCAN": 9.61, "PBEsol": 10.12, "LDA": 9.92, "HSE06": 9.37}, "optical_permittivity_33": {"r²SCAN+rVV10": 5.28, "r²SCAN": 5.25, "PBEsol": 5.79, "LDA": 5.73, "HSE06": 5.01}, "optical_permittivity_11": {"r²SCAN+rVV10": 5.03, "r²SCAN": 5.01, "PBEsol": 5.48, "LDA": 5.43, "HSE06": 4.79}, "e33_C_per_m2": {"r²SCAN+rVV10": 2.37, "r²SCAN": 2.27, "PBEsol": 2.53, "LDA": 2.68, "HSE06": 2.38}, "e31_C_per_m2": {"r²SCAN+rVV10": -0.71, "r²SCAN": -0.68, "PBEsol": -0.74, "LDA": -0.79, "HSE06": -0.7}, "e15_C_per_m2": {"r²SCAN+rVV10": -0.3, "r²SCAN": -0.28, "PBEsol": -0.3, "LDA": -0.31, "HSE06": -0.28}, "d33_pm_per_V": {"r²SCAN+rVV10": 17.9, "r²SCAN": 16.5, "PBEsol": 23.1, "LDA": 25.0, "HSE06": 18.1}, "d31_pm_per_V": {"r²SCAN+rVV10": -6.6, "r²SCAN": -6.1, "PBEsol": -8.5, "LDA": -9.1, "HSE06": -6.6}, "d15_pm_per_V": {"r²SCAN+rVV10": -3.0, "r²SCAN": -2.9, "PBEsol": -3.3, "LDA": -3.3, "HSE06": -2.8}, "d33f_pm_per_V": {"r²SCAN+rVV10": 10.29, "r²SCAN": 9.76, "PBEsol": 12.32, "LDA": 12.81, "HSE06": 10.44}, "e31f_C_per_m2": {"r²SCAN+rVV10": -2.07, "r²SCAN": -1.93, "PBEsol": -2.34, "LDA": -2.57, "HSE06": -2.06}, "thickness_coupling_kt2_percent": {"r²SCAN+rVV10": 17.5, "r²SCAN": 16.2, "PBEsol": 20.1, "LDA": 22.0, "HSE06": 18.0}, "C33_GPa": {"r²SCAN+rVV10": 230, "r²SCAN": 233, "PBEsol": 205, "LDA": 209, "HSE06": 228}, "C11_GPa": {"r²SCAN+rVV10": 314, "r²SCAN": 312, "PBEsol": 296, "LDA": 311, "HSE06": 316}, "C12_GPa": {"r²SCAN+rVV10": 148, "r²SCAN": 144, "PBEsol": 145, "LDA": 155, "HSE06": 146}, "C13_GPa": {"r²SCAN+rVV10": 132, "r²SCAN": 128, "PBEsol": 130, "LDA": 139, "HSE06": 131}, "C44_GPa": {"r²SCAN+rVV10": 98, "r²SCAN": 98, "PBEsol": 91, "LDA": 95, "HSE06": 100}, "sound_speed_along_c_km_per_s": {"r²SCAN+rVV10": 8.8, "r²SCAN": 8.81, "PBEsol": 8.45, "LDA": 8.52, "HSE06": 8.79}, "gap_eV": {"r²SCAN+rVV10": 3.08, "r²SCAN": 3.11, "PBEsol": 2.7, "LDA": 2.67, "HSE06": 3.99}, "lattice_constants_A": {"r²SCAN+rVV10": [3.25, 5.014], "r²SCAN": [3.253, 5.03], "PBEsol": [3.256, 5.0], "LDA": [3.232, 4.948], "HSE06": [3.253, 5.012]}, "what_explains_them_in_r²SCAN+rVV10": {"c_over_a": 1.543, "mean_u": 0.3925, "least_and_most_buckling_of_a_column_A": [0.33, 0.63], "volume_per_cation_site_A3": 22.94, "density_g_per_cm3": 3.603, "by_element": {"Al": {"coordination": 4.0, "bond_A": 1.903, "bader_charge_e": 2.49, "born_charge_11_33_e": [2.63, 2.76], "shift_against_N_pm_per_MV_per_cm": 0.26, "shift_against_N_pm_per_percent_of_strain": 1.03}, "Zr": {"coordination": 4.0, "bond_A": 2.056, "bader_charge_e": 2.28, "born_charge_11_33_e": [3.89, 4.29], "shift_against_N_pm_per_MV_per_cm": 0.37, "shift_against_N_pm_per_percent_of_strain": 1.63}, "Sc": {"coordination": 4.0, "bond_A": 2.078, "bader_charge_e": 1.89, "born_charge_11_33_e": [3.02, 3.29], "shift_against_N_pm_per_MV_per_cm": 0.47, "shift_against_N_pm_per_percent_of_strain": 2.33}, "Zn": {"coordination": 3.9, "bond_A": 2.044, "bader_charge_e": 1.08, "born_charge_11_33_e": [1.82, 1.87], "shift_against_N_pm_per_MV_per_cm": 0.28, "shift_against_N_pm_per_percent_of_strain": 1.21}, "N": {"coordination": 3.8, "bond_A": 1.942, "bader_charge_e": -2.27, "born_charge_11_33_e": [-2.75, -2.92]}}, "largest_shear_stress_that_the_held_shape_leaves_GPa": 0.4, "effective_polar_frequency_11_33_per_cm": [606, 495], "ions'_part_of_the_permittivity_33": {"linear": 7.67, "between fields of ±1 MV/cm": 7.66}, "with_the_ions_clamped": {"e33_C_per_m2": -0.54, "C33_GPa": 377}, "ions'_part_of_e33_C_per_m2": {"linear": 2.91, "between strains of ±0.5%": 2.91}}}}, "changes": {"from": "AlN with Sc on 25% of the cation sites, stress-free", "the wurtzite phase's static permittivity along c": {"r²SCAN+rVV10": 0.98, "r²SCAN": 0.98, "PBEsol": 1.13, "LDA": 1.15, "HSE06": 0.96, "methods_agree_on_the_sign": "yes"}, "the wurtzite phase's e33, in C/m²": {"r²SCAN+rVV10": 0.12, "r²SCAN": 0.1, "PBEsol": 0.17, "LDA": 0.19, "HSE06": 0.11, "methods_agree_on_the_sign": "yes"}, "the wurtzite phase's d33 with its plane clamped, in pm/V": {"r²SCAN+rVV10": 1.23, "r²SCAN": 1.1, "PBEsol": 1.77, "LDA": 1.97, "HSE06": 1.24, "methods_agree_on_the_sign": "yes"}, "the wurtzite phase's thickness coupling kt², in %": {"r²SCAN+rVV10": 1.4, "r²SCAN": 1.2, "PBEsol": 2.1, "LDA": 2.5, "HSE06": 1.4, "methods_agree_on_the_sign": "yes"}, "the wurtzite phase's C33, in GPa": {"r²SCAN+rVV10": -18, "r²SCAN": -18, "PBEsol": -19, "LDA": -21, "HSE06": -18, "methods_agree_on_the_sign": "yes"}}, "r²SCAN+rVV10_structure_of_the_wurtzite_phase": {"cell_A": [[9.75, 0.0, 0.0], [0.0, 11.259, 0.0], [0.0, 0.0, 10.029]], "fractional_positions": {"Al": "0.9997 0.0014 0.0018; 0.1626 0.2475 0.0092; 0.9988 0.1612 0.2518; 0.1611 0.4103 0.2519; 0.9934 0.9992 0.5017; 0.1549 0.2485 0.4964; 0.9953 0.1575 0.7541; 0.9987 0.5004 0.0094; 0.1565 0.9203 0.2575; 0.9948 0.5037 0.4949; 0.1554 0.7538 0.5060; 0.9896 0.6740 0.7478; 0.1596 0.9194 0.7480; 0.3323 0.1720 0.2633; 0.5037 0.4078 0.2591; 0.5103 0.2482 0.5006; 0.3352 0.4977 0.0171; 0.5024 0.7510 0.9986; 0.5082 0.9215 0.2570; 0.5110 0.7536 0.5030; 0.5041 0.9148 0.7463; 0.8394 0.2429 0.0048; 0.6687 0.1606 0.2573; 0.6744 0.9971 0.5031; 0.8346 0.2433 0.4996; 0.6743 0.1585 0.7480; 0.8359 0.7508 0.9989; 0.8369 0.9194 0.2525; 0.6714 0.5054 0.4975; 0.8342 0.7516 0.5017; 0.6727 0.6788 0.7550; 0.8387 0.9155 0.7487", "Zr": "0.1632 0.4158 0.7523; 0.8305 0.4143 0.7471", "Sc": "0.1546 0.7508 0.9921; 0.3292 0.9987 0.0084; 0.5038 0.2520 0.0011; 0.3328 0.9937 0.4813; 0.3326 0.1600 0.7356; 0.5033 0.4197 0.7436; 0.3310 0.6768 0.2430; 0.3310 0.5004 0.4758; 0.3366 0.6755 0.7423; 0.6734 0.9937 0.9933; 0.8339 0.4117 0.2466; 0.6710 0.6714 0.2390", "Zn": "0.0001 0.6723 0.2541; 0.6640 0.5050 0.0017", "N": "0.9998 0.0028 0.1927; 0.1641 0.2453 0.1999; 0.9967 0.1620 0.4413; 0.1463 0.4096 0.4439; 0.9976 0.0006 0.6908; 0.1463 0.2439 0.6862; 0.0018 0.1659 0.9449; 0.1673 0.4163 0.9601; 0.0115 0.4984 0.1933; 0.1640 0.7681 0.1924; 0.9972 0.6665 0.4579; 0.1454 0.9122 0.4449; 0.9978 0.5127 0.6876; 0.1497 0.7575 0.7007; 0.9813 0.6533 0.9348; 0.1552 0.9267 0.9349; 0.3323 0.0045 0.2283; 0.5016 0.2438 0.2122; 0.3317 0.1829 0.4565; 0.5171 0.4110 0.4517; 0.3329 0.9820 0.6926; 0.5184 0.2417 0.6910; 0.3213 0.1729 0.9441; 0.4877 0.4234 0.9458; 0.3335 0.4845 0.2143; 0.5005 0.7696 0.1854; 0.3328 0.6871 0.4596; 0.5206 0.9121 0.4442; 0.3280 0.5005 0.6829; 0.5175 0.7572 0.6906; 0.3408 0.6589 0.9594; 0.4960 0.9082 0.9335; 0.6692 0.0014 0.2019; 0.8332 0.2325 0.1935; 0.6712 0.1617 0.4474; 0.8328 0.4128 0.4637; 0.6714 0.9966 0.6972; 0.8361 0.2348 0.6890; 0.6828 0.1699 0.9348; 0.8471 0.4060 0.9532; 0.6544 0.4921 0.2021; 0.8396 0.7660 0.1843; 0.6707 0.6680 0.4487; 0.8346 0.9162 0.4446; 0.6713 0.5198 0.6893; 0.8325 0.7559 0.6919; 0.6686 0.6796 0.9446; 0.8518 0.9105 0.9361"}}, "run_times": ["one phase's search with PET-MAD, and its r²SCAN+rVV10 relaxations in our DFT code, 2 runs (96 atoms): 148 to 294 s each on 8 vCPUs (AMD EPYC, Intel Xeon).", "r²SCAN+rVV10 relaxations and responses to fields and strains, for 1 phase, in our DFT code (96 atoms): 1,244 s on 16 vCPUs (Intel Xeon).", "the phases relaxed again in r²SCAN, in our DFT code, with steps from PET-MAD (96 atoms): 66 s on 8 vCPUs (Intel Xeon).", "r²SCAN relaxations and responses to fields and strains, for 1 phase, in our DFT code (96 atoms): 473 s on 16 vCPUs (AMD EPYC).", "the phases relaxed again in PBEsol, in our DFT code, with steps from PET-MAD (96 atoms): 41 s on 8 vCPUs (Intel Xeon).", "PBEsol relaxations and responses to fields and strains, for 1 phase, in our DFT code (96 atoms): 414 s on 16 vCPUs (AMD EPYC).", "the phases relaxed again in LDA, in our DFT code, with steps from PET-MAD (96 atoms): 101 s on 8 vCPUs (Intel Xeon).", "LDA relaxations and responses to fields and strains, for 1 phase, in our DFT code (96 atoms): 308 s on 16 vCPUs (AMD EPYC).", "HSE06 relaxations and responses to fields and strains, for 1 phase, in our DFT code (96 atoms): 4,896 s on 16 vCPUs (AMD EPYC)."]}